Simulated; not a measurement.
{"series": "Core levels after adsorption of ammonia and the methylamines on bare α-Al₂O₃(0001)", "what_changes": "the number of methyl groups", "about": "These values are gathered from the members' own records, and the series may have further members that aren't given here. A pair of members is compared in the methods that have both. The methods disagree on it if two put it in opposite orders, each by more than any stated margin, and it's otherwise too close to tell if one is within that margin. Signs are counted likewise. A percentage is null where the mean size is within the margin. Agreement between methods doesn't show that they're right.", "quantities": [{"quantity": "N 1s binding energy from the clean face's vacuum level, in eV", "methods_and_checks": ["Plane-wave PAW DFT in VASP 6.6.1, as the difference of total energies with and without a core hole, corrected on a surface for the hole's periodic images. Each functional takes the same structure, which r²SCAN+rVV10 in our DFT code relaxed, mostly from a learned potential's proposal. Each element's binding energies are tied to one measured line, so the functionals' agreement on their size shows little, and it's their changes between members that test them. The runs have a frozen core, and on our test molecules r²SCAN's 2p shifts of Al, Si, P and S were on average 6 to 7% larger than all-electron PySCF's, by up to 0.6 eV, and some metals' were off by as large a share or more. A small shift whose initial- and final-state parts nearly cancel can be off by a larger one. A member with unlike atoms of an element gives the sort that its note names. Unless the quantity names an element, that atom can be of another element from one member to the next, as the one that binds comes first. Outside metals each face has its own zero, its vacuum level, so a change of binding energy between faces includes that of their potentials, and spectra wouldn't show it as it stands. Members can differ in their site and coverage, and their own records have the known errors."], "members": [{"member": "NH3", "note": "1s of N in NH3, bonded to 3 H, and to Al of the surface", "r²SCAN": 407.36, "HSE06": 407.39, "PBEsol": 407.28}, {"member": "MeNH2", "note": "1s of N in MeNH2, bonded to 2 H and C, and to Al of the surface", "r²SCAN": 406.77, "HSE06": 406.81, "PBEsol": 406.77}, {"member": "HNMe2", "note": "1s of N in HNMe2, bonded to H and 2 C, and to Al of the surface", "r²SCAN": 406.33, "HSE06": 406.39, "PBEsol": 406.41}, {"member": "NMe3", "note": "1s of N in NMe3, bonded to 3 C, and to Al of the surface", "r²SCAN": 406.02, "HSE06": 406.09, "PBEsol": 406.16}], "agreement": {"margin": 0.1, "all methods": {"on_each_member's_sign": {"agree": 4, "disagree": 0}, "on_each_pair's_order": {"agree": 6, "disagree": 0}}, "HSE06 against r²SCAN": {"on_each_member's_sign": {"agree": 4, "disagree": 0}, "on_each_pair's_order": {"agree": 6, "disagree": 0}, "mean_difference": 0.05, "mean_absolute_difference_as_percent_of_the_mean_size": 0.0, "mean_absolute_difference_in_changes_between_members_as_percent_of_their_mean_size": 3.1}, "PBEsol against r²SCAN": {"on_each_member's_sign": {"agree": 4, "disagree": 0}, "on_each_pair's_order": {"agree": 6, "disagree": 0}, "mean_difference": 0.035, "mean_absolute_difference_as_percent_of_the_mean_size": 0.0, "mean_absolute_difference_in_changes_between_members_as_percent_of_their_mean_size": 16.6}}}, {"quantity": "shift of the named atom's line from the free molecule's, in eV", "methods_and_checks": ["Plane-wave PAW DFT in VASP 6.6.1, as the difference of total energies with and without a core hole, corrected on a surface for the hole's periodic images. Each functional takes the same structure, which r²SCAN+rVV10 in our DFT code relaxed, mostly from a learned potential's proposal. Each element's binding energies are tied to one measured line, so the functionals' agreement on their size shows little, and it's their changes between members that test them. The runs have a frozen core, and on our test molecules r²SCAN's 2p shifts of Al, Si, P and S were on average 6 to 7% larger than all-electron PySCF's, by up to 0.6 eV, and some metals' were off by as large a share or more. A small shift whose initial- and final-state parts nearly cancel can be off by a larger one. A member with unlike atoms of an element gives the sort that its note names. Unless the quantity names an element, that atom can be of another element from one member to the next, as the one that binds comes first. Outside metals each face has its own zero, its vacuum level, so a change of binding energy between faces includes that of their potentials, and spectra wouldn't show it as it stands. Members can differ in their site and coverage, and their own records have the known errors."], "members": [{"member": "NH3", "note": "1s of N in NH3, bonded to 3 H, and to Al of the surface; counted from free NH3's N bonded to 3 H", "r²SCAN": 1.84, "HSE06": 1.87, "PBEsol": 1.76}, {"member": "MeNH2", "note": "1s of N in MeNH2, bonded to 2 H and C, and to Al of the surface; counted from free MeNH2's N bonded to 2 H and C", "r²SCAN": 1.67, "HSE06": 1.69, "PBEsol": 1.63}, {"member": "HNMe2", "note": "1s of N in HNMe2, bonded to H and 2 C, and to Al of the surface; counted from free HNMe2's N bonded to H and 2 C", "r²SCAN": 1.47, "HSE06": 1.51, "PBEsol": 1.44}, {"member": "NMe3", "note": "1s of N in NMe3, bonded to 3 C, and to Al of the surface; counted from free NMe3's N bonded to 3 C", "r²SCAN": 1.27, "HSE06": 1.3, "PBEsol": 1.24}], "agreement": {"margin": 0.1, "all methods": {"on_each_member's_sign": {"agree": 4, "disagree": 0}, "on_each_pair's_order": {"agree": 6, "disagree": 0}}, "HSE06 against r²SCAN": {"on_each_member's_sign": {"agree": 4, "disagree": 0}, "on_each_pair's_order": {"agree": 6, "disagree": 0}, "mean_difference": 0.03, "mean_absolute_difference_as_percent_of_the_mean_size": 1.9, "mean_absolute_difference_in_changes_between_members_as_percent_of_their_mean_size": 3.1}, "PBEsol against r²SCAN": {"on_each_member's_sign": {"agree": 4, "disagree": 0}, "on_each_pair's_order": {"agree": 6, "disagree": 0}, "mean_difference": -0.045, "mean_absolute_difference_as_percent_of_the_mean_size": 2.9, "mean_absolute_difference_in_changes_between_members_as_percent_of_their_mean_size": 8.4}}}, {"quantity": "shift from the substrate's own line, of a surface atom that the species has changed, in eV", "methods_and_checks": ["Plane-wave PAW DFT in VASP 6.6.1, as the difference of total energies with and without a core hole, corrected on a surface for the hole's periodic images. Each functional takes the same structure, which r²SCAN+rVV10 in our DFT code relaxed, mostly from a learned potential's proposal. Each element's binding energies are tied to one measured line, so the functionals' agreement on their size shows little, and it's their changes between members that test them. The runs have a frozen core, and on our test molecules r²SCAN's 2p shifts of Al, Si, P and S were on average 6 to 7% larger than all-electron PySCF's, by up to 0.6 eV, and some metals' were off by as large a share or more. A small shift whose initial- and final-state parts nearly cancel can be off by a larger one. A member with unlike atoms of an element gives the sort that its note names. Unless the quantity names an element, that atom can be of another element from one member to the next, as the one that binds comes first. Outside metals each face has its own zero, its vacuum level, so a change of binding energy between faces includes that of their potentials, and spectra wouldn't show it as it stands. Members can differ in their site and coverage, and their own records have the known errors."], "members": [{"member": "NH3", "note": "2p3/2 of surface Al bonded to 3 O, and to N of the species", "r²SCAN": -0.26, "HSE06": -0.21, "PBEsol": -0.14}, {"member": "MeNH2", "note": "2p3/2 of surface Al bonded to 3 O, and to N of the species", "r²SCAN": -0.4, "HSE06": -0.35, "PBEsol": -0.28}, {"member": "HNMe2", "note": "2p3/2 of surface Al bonded to 3 O, and to N of the species", "r²SCAN": -0.51, "HSE06": -0.45, "PBEsol": -0.38}, {"member": "NMe3", "note": "2p3/2 of surface Al bonded to 3 O, and to N of the species", "r²SCAN": -0.58, "HSE06": -0.52, "PBEsol": -0.45}], "agreement": {"margin": 0.1, "all methods": {"on_each_member's_sign": {"agree": 4, "disagree": 0}, "on_each_pair's_order": {"agree": 4, "disagree": 0, "too_close_to_tell": 2}}, "HSE06 against r²SCAN": {"on_each_member's_sign": {"agree": 4, "disagree": 0}, "on_each_pair's_order": {"agree": 4, "disagree": 0, "too_close_to_tell": 2}, "mean_difference": 0.055, "mean_absolute_difference_as_percent_of_the_mean_size": 12.6, "mean_absolute_difference_in_changes_between_members_as_percent_of_their_mean_size": 3.7}, "PBEsol against r²SCAN": {"on_each_member's_sign": {"agree": 4, "disagree": 0}, "on_each_pair's_order": {"agree": 4, "disagree": 0, "too_close_to_tell": 2}, "mean_difference": 0.125, "mean_absolute_difference_as_percent_of_the_mean_size": 28.6, "mean_absolute_difference_in_changes_between_members_as_percent_of_their_mean_size": 3.7}}}, {"quantity": "C 1s binding energy from the clean face's vacuum level, in eV", "methods_and_checks": ["Plane-wave PAW DFT in VASP 6.6.1, as the difference of total energies with and without a core hole, corrected on a surface for the hole's periodic images. Each functional takes the same structure, which r²SCAN+rVV10 in our DFT code relaxed, mostly from a learned potential's proposal. Each element's binding energies are tied to one measured line, so the functionals' agreement on their size shows little, and it's their changes between members that test them. The runs have a frozen core, and on our test molecules r²SCAN's 2p shifts of Al, Si, P and S were on average 6 to 7% larger than all-electron PySCF's, by up to 0.6 eV, and some metals' were off by as large a share or more. A small shift whose initial- and final-state parts nearly cancel can be off by a larger one. A member with unlike atoms of an element gives the sort that its note names. Unless the quantity names an element, that atom can be of another element from one member to the next, as the one that binds comes first. Outside metals each face has its own zero, its vacuum level, so a change of binding energy between faces includes that of their potentials, and spectra wouldn't show it as it stands. Members can differ in their site and coverage, and their own records have the known errors."], "members": [{"member": "MeNH2", "note": "1s of C in MeNH2, bonded to 3 H and N", "r²SCAN": 292.05, "HSE06": 292.07, "PBEsol": 291.98}, {"member": "HNMe2", "note": "1s of C in HNMe2, bonded to 3 H and N", "r²SCAN": 291.72, "HSE06": 291.75, "PBEsol": 291.67}, {"member": "NMe3", "note": "1s of C in NMe3, bonded to 3 H and N", "r²SCAN": 291.42, "HSE06": 291.45, "PBEsol": 291.38}], "agreement": {"margin": 0.1, "all methods": {"on_each_member's_sign": {"agree": 3, "disagree": 0}, "on_each_pair's_order": {"agree": 3, "disagree": 0}}, "HSE06 against r²SCAN": {"on_each_member's_sign": {"agree": 3, "disagree": 0}, "on_each_pair's_order": {"agree": 3, "disagree": 0}, "mean_difference": 0.0267, "mean_absolute_difference_as_percent_of_the_mean_size": 0.0, "mean_absolute_difference_in_changes_between_members_as_percent_of_their_mean_size": 1.6}, "PBEsol against r²SCAN": {"on_each_member's_sign": {"agree": 3, "disagree": 0}, "on_each_pair's_order": {"agree": 3, "disagree": 0}, "mean_difference": -0.0533, "mean_absolute_difference_as_percent_of_the_mean_size": 0.0, "mean_absolute_difference_in_changes_between_members_as_percent_of_their_mean_size": 4.8}}}]}